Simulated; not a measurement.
{"defect": "a vacancy of O", "place": "3.0 Å into the orthorhombic HfO₂ from interface 1, orthorhombic HfO₂(100) under amorphous SiO₂", "stack": "orthorhombic HfO₂(100) on amorphous SiO₂", "series": ["the O vacancy in a stack of orthorhombic HfO₂(100) on amorphous SiO₂, by its depth at interface 1, orthorhombic HfO₂(100) under amorphous SiO₂"], "model": "The clean cell has 261 atoms and is 11.3 × 11.3 Å in the plane. It repeats 13 Å of orthorhombic HfO₂ and 13 Å of amorphous SiO₂, with no vacuum. The periodic stack has 13 Å of orthorhombic HfO₂(100), at its own lattice, and 13 Å of amorphous SiO₂, with two abrupt interfaces and no hydrogen. The crystal's longest axis is normal to the interfaces, so it is polarised along them, and not across them. The glass was melted and quenched between the crystal's faces, with springs to keep the crystal whole, on the learned potential NEP89, and then annealed on the learned potential PET-MAD, while a restraint kept the layers from polarising along the normal. This one was chosen from 8 that r²SCAN relaxed, by their energies, gaps, built-in fields and odd coordinations. r²SCAN aged it by keeping whichever of 210 local disturbances lowered it, and relaxed its atoms and its period. It is one model of many possible local structures.", "method": "Plane-wave PAW DFT in our DFT code, with waves that fade out about a cutoff of 510 eV and end at 561, the one k-point (¼, ¼, ¼) and 0.01 eV of Gaussian smearing. The meta-GGA r²SCAN and the screened hybrid HSE06 each relaxed all the atoms, at a fixed lattice. The learned potential PET-MAD, which knows no charge, relaxed 40 starts near this site and proposed 8 forms. Rough neutral single points, and then the relaxed states' orbitals, suggested which charges could be stable with the Fermi level between about -0.2 and 6.3 eV on HSE06's scale below. No charge past ±4 was tried, nor past ±2 in a cell that differs from the clean one only by an O atom or an added H. r²SCAN relaxed the likeliest forms, and some that were built by rule, with the charge +2, +1, 0, −1 or −2. In each charge that it held, it also relaxed any new form among the lowest two that another learned potential found from those forms and 32 or more distortions. That search had two rounds, whose starts and forms are counted together, repeats included. The second had more and other distortions, and handed up to twice as many forms to r²SCAN. HSE06 relaxed the lowest of them and further starts, with the charge +2, +1, 0, −1 or −2. Each charge's lowest state was then solved again, in every functional, with a free spin and a search for lower electronic states. A charge counts only if it stays at the defect. Its periodic images are removed by this study's own solution of Komsa and Pasquarello's model, with a Gaussian charge and a fitted dipole between layers of calculated permittivity, lined up at the far atoms. As a check, HSE06 relaxed each state again in a cell of twice the area, without that search. A layer's band edges are calculated apart, in the same functional on a k-mesh, and lined up by the potential at its inner atoms. They are the bulk material's, and lack a thin layer's confinement, though a monolayer's are those of the lone sheet. A crystal's have r²SCAN's shift from spin–orbit coupling, which nothing else has, and a glass's lie in the tails of its bands. No energy has vibrations or temperature.", "known_errors": "Against 10 measured levels of dangling bonds at Si and SiC under SiO₂, HSE06 was 0.58 eV off on average (28% of the gap). That failed our check, as it did no better between like cases than predicting no change. On Si its +1/0 levels were on average 0.31 eV too low (28%), and its 0/−1 levels 0.13 eV too high (12%). On SiC those of a C adatom over a second-layer C, which may not be the measured centre, were 2.01 eV too high (62%). Against 46 measured levels of main-group defects in bulk crystals, placed in the middle of such stacks' channels, HSE06 gave a value for 43, and was 0.13 eV off on average (7% of the gap). That missed our marks, but beat predicting no change between like cases. Against 24 measured levels of transition metals placed likewise, HSE06 was 0.18 eV off on average (13% of the gap). That passed our check. Against 9 measured levels in insulators, which are less surely assigned, HSE06 gave a value for 7, and was 0.54 eV off on average (8% of the insulator's calculated gap), mostly too low. That missed our marks, but beat predicting no change between like cases. Against 36 measured valence offsets at insulators, HSE06 was 0.73 eV off on average (36% of their size), mostly too low. That missed our marks, but beat predicting no change between like cases. HSE06's isotropic hyperfine couplings were a median of 22% from 9 measured ones. That missed our marks, but beat predicting no change between like cases. This stack's HSE06 barrier for holes from orthorhombic HfO₂ into amorphous SiO₂, as a mean over its interfaces, is 0.52 eV (52%) under the median of 2 laboratories' measurements. A 4×4 k-mesh moved r²SCAN's formation energies of seven defects by up to 0.03 eV (about 1%) in a stack on Si that is 12 Å wide, and a Si vacancy's by 0.18 eV (about 5%) in one of 11 Å. The search for forms had one round unless the method says two, and it can miss a lower one, above all in a glass. After one round, a harder search put some charge over 0.1 eV lower in r²SCAN in 18 of 70 random defects, by 0.55 eV on average (19% of those formation energies) and up to 1.3. After two, a third round did so in 8 of 50 others, by 0.47 eV on average (23% of those formation energies) and up to 1.0. A state with fewer than two unpaired electrons had our DFT code's light search for lower electronic states, and its standard one lowered none of 180 such states. In 139 defects, VASP's r²SCAN levels on the same structures differed by 0.02 eV on average (0.8% of the first layer's HSE06 gap).", "conventions": "Edges, levels and orbitals count from each functional's own valence edge of orthorhombic HfO₂, where that layer comes nearest to the defect. A formation energy has the Fermi level there, and exchanges atoms with O₂ molecules. Atoms keep their numbers in the clean stack. The near atoms' places count from the defect's centre, with z across the layers. Each is at its periodic image nearest that, so a bond may cross the cell's edge. An IAO charge is an atom's charge in our DFT code's intrinsic atomic orbitals. A distortion includes any shift of whole layers against each other, which so small a cell can exaggerate.", "the_site_in_the_clean_stack_in_HSE06": {"atoms": [{"atom": "O98", "bonds_angstrom": ["Hf 2.093", "Hf 2.112", "Hf 2.306", "Hf 2.496"], "bond_angles_degrees": [89.4, 96.3, 100.3, 104.0, 126.3, 126.7], "iao_charge": -0.8}], "distances_between_its_neighbours_angstrom": [3.38, 3.44, 3.48, 3.53, 3.76, 3.93]}, "band_edges_eV": {"HSE06": {"orthorhombic HfO₂": {"valence": 0.0, "conduction": 6.03}, "amorphous SiO₂": {"valence": -0.57, "conduction": 6.9}}, "HISS": {"orthorhombic HfO₂": {"valence": 0.0, "conduction": 6.91}, "amorphous SiO₂": {"valence": -0.62, "conduction": 7.92}}, "TASK": {"orthorhombic HfO₂": {"valence": 0.0, "conduction": 5.81}, "amorphous SiO₂": {"valence": -0.57, "conduction": 7.93}}, "r²SCAN": {"orthorhombic HfO₂": {"valence": 0.0, "conduction": 4.89}, "amorphous SiO₂": {"valence": -0.5, "conduction": 5.86}}, "G₀W₀ from HSE06, in the bulk crystal, on HSE06's scale, with no like correction to the defect's levels": {"known_error": "G₀W₀'s edges aren't shown to be better than the hybrids'. It has no vertex terms or vibrations, its gap of Si is 1.41 eV, or 26% over the 1.12 measured at room temperature, and a start from r²SCAN made seven crystals' gaps 6 to 15% narrower.", "orthorhombic HfO₂": {"valence": -0.82, "conduction": 6.08}}}, "lowest held charges as the Fermi level rises through the gap of orthorhombic HfO₂": {"HSE06": ["+2", "+1", "0", "−2"], "HISS": ["+2", "+1", "0", "−2"], "TASK": ["+2", "+1", "0", "−2"], "r²SCAN": ["+2", "+1", "0", "−2"]}, "charge_transition_levels": [{"charges": "+2/+1", "eV": {"HSE06": 4.06, "HISS": 4.75, "TASK": 3.5, "r²SCAN": 3.27}, "against orthorhombic HfO₂": {"in the gap": ["HSE06", "HISS", "TASK", "r²SCAN"]}, "in_HSE06": {"both_charges_can_be_the_lowest": true, "mass_weighted_distortion_angstrom_root_u": 8.3, "note": "The two charges differ in their bonds, so the distortion and any relaxation energy include that rebonding, which may have a barrier.", "from the edges of orthorhombic HfO₂, eV": {"over_valence": 4.06, "under_conduction": 1.97}, "from the edges of amorphous SiO₂, eV": {"over_valence": 4.63, "under_conduction": 2.84}, "at the fixed atoms of charge +2": {"vertical_level_eV": 5.38, "relaxation_energy_eV": 1.32}, "at the fixed atoms of charge +1": {"vertical_level_eV": 2.62, "relaxation_energy_eV": 1.44}, "eV in a cell of twice the area": 4.03}}, {"charges": "+1/0", "eV": {"HSE06": 4.15, "HISS": 4.87, "TASK": 3.75, "r²SCAN": 3.41}, "against orthorhombic HfO₂": {"in the gap": ["HSE06", "HISS", "TASK", "r²SCAN"]}, "in_HSE06": {"both_charges_can_be_the_lowest": true, "mass_weighted_distortion_angstrom_root_u": 4.1, "from the edges of orthorhombic HfO₂, eV": {"over_valence": 4.15, "under_conduction": 1.88}, "from the edges of amorphous SiO₂, eV": {"over_valence": 4.73, "under_conduction": 2.74}, "at the fixed atoms of charge +1": {"vertical_level_eV": 5.27, "relaxation_energy_eV": 1.12}, "at the fixed atoms of charge 0": {"vertical_level_eV": 2.95, "relaxation_energy_eV": 1.2}, "eV in a cell of twice the area": 4.15}}, {"charges": "0/−1", "eV": {"HSE06": 5.46, "HISS": 6.24, "TASK": 5.08, "r²SCAN": 4.57}, "against orthorhombic HfO₂": {"in the gap": ["HSE06", "HISS", "TASK", "r²SCAN"]}, "in_HSE06": {"both_charges_can_be_the_lowest": false, "mass_weighted_distortion_angstrom_root_u": 3.8, "from the edges of orthorhombic HfO₂, eV": {"over_valence": 5.46, "under_conduction": 0.58}, "from the edges of amorphous SiO₂, eV": {"over_valence": 6.03, "under_conduction": 1.44}, "at the fixed atoms of charge 0": {"vertical_level_eV": 6.21, "relaxation_energy_eV": 0.75}, "at the fixed atoms of charge −1": {"vertical_level_eV": 4.48, "relaxation_energy_eV": 0.97}, "eV in a cell of twice the area": 5.45}}, {"charges": "0/−2", "eV": {"HSE06": 5.37, "HISS": 6.18, "TASK": 4.98, "r²SCAN": 4.52}, "against orthorhombic HfO₂": {"in the gap": ["HSE06", "HISS", "TASK", "r²SCAN"]}, "in_HSE06": {"both_charges_can_be_the_lowest": true, "mass_weighted_distortion_angstrom_root_u": 9.9, "note": "The two charges differ in their bonds, so the distortion and any relaxation energy include that rebonding, which may have a barrier.", "from the edges of orthorhombic HfO₂, eV": {"over_valence": 5.37, "under_conduction": 0.66}, "from the edges of amorphous SiO₂, eV": {"over_valence": 5.95, "under_conduction": 1.53}, "eV in a cell of twice the area": 5.36}}, {"charges": "−1/−2", "eV": {"HSE06": 5.29, "HISS": 6.12, "TASK": 4.88, "r²SCAN": 4.47}, "against orthorhombic HfO₂": {"in the gap": ["HSE06", "HISS", "TASK", "r²SCAN"]}, "in_HSE06": {"both_charges_can_be_the_lowest": false, "mass_weighted_distortion_angstrom_root_u": 7.0, "note": "The two charges differ in their bonds, so the distortion and any relaxation energy include that rebonding, which may have a barrier.", "from the edges of orthorhombic HfO₂, eV": {"over_valence": 5.29, "under_conduction": 0.74}, "from the edges of amorphous SiO₂, eV": {"over_valence": 5.86, "under_conduction": 1.61}, "at the fixed atoms of charge −1": {"vertical_level_eV": 6.2, "relaxation_energy_eV": 0.91}, "at the fixed atoms of charge −2": {"vertical_level_eV": 4.36, "relaxation_energy_eV": 0.92}, "eV in a cell of twice the area": 5.28}}], "U = E(q+1) + E(q−1) − 2E(q), in eV, by q": {"+1": {"HSE06": 0.1, "HISS": 0.12, "TASK": 0.26, "r²SCAN": 0.13}, "0": {"HSE06": 1.3, "HISS": 1.38, "TASK": 1.33, "r²SCAN": 1.16}, "−1": {"HSE06": -0.17, "HISS": -0.12, "TASK": -0.2, "r²SCAN": -0.09}}, "charge_states": [{"charge": "+2", "formation_energy_eV": {"HSE06": -1.85, "HISS": -2.83, "r²SCAN": -0.01}, "in_HSE06": {"net_spin_moment_mu_B": 0, "atoms": [{"atom": "Hf31", "bonds_angstrom": {"O51": 2.045, "O101": 2.056, "O67": 2.078, "O81": 2.113, "O117": 2.178, "O79": 2.192, "O130": 2.405}, "iao_charge": 1.55, "iao_charge_in_the_clean_stack": 1.56}, {"atom": "Hf37", "bonds_angstrom": {"O83": 2.042, "O107": 2.084, "O66": 2.09, "O80": 2.096, "O118": 2.116, "O121": 2.205}, "iao_charge": 1.55, "iao_charge_in_the_clean_stack": 1.56}, {"atom": "Hf42", "bonds_angstrom": {"O243": 1.926, "O132": 2.113, "O106": 2.16, "O130": 2.188, "O118": 2.223, "O197": 2.267, "O199": 2.332}, "iao_charge": 1.59, "iao_charge_in_the_clean_stack": 1.59}, {"atom": "Hf46", "bonds_angstrom": {"O243": 1.932, "O117": 2.017, "O121": 2.072, "O225": 2.079, "O233": 2.08, "O103": 2.333}, "iao_charge": 1.56, "iao_charge_in_the_clean_stack": 1.56}], "distances_across_the_defect_angstrom": {"Hf37–Hf46": 3.64, "Hf42–Hf46": 3.73, "Hf31–Hf46": 3.87, "Hf37–Hf42": 3.88, "Hf31–Hf37": 4.16, "Hf31–Hf42": 4.2}, "new_bonds_angstrom": {"Hf31–O130": 2.4, "Hf42–O199": 2.33}, "largest_move_of_a_host_atom_angstrom": {"within 5 Å": 0.78, "beyond": 0.55}, "localised_orbitals": [{"eV": 5.13, "spin": "both", "filling": 0.0, "share_on_the_near_atoms": 0.78, "largest_shares": {"Hf37": 0.24, "Hf31": 0.1, "O83": 0.06, "O117": 0.05}}], "included_correction_for_periodic_images_eV": 0.07, "near_atoms_angstrom": {"O130": [-0.74, -1.93, 0.55], "Hf37": [-0.3, 2.15, -0.63], "O118": [-1.77, 1.32, 0.64], "Hf31": [0.95, -1.78, -1.15], "O243": [0.27, 0.0, 2.32], "O117": [2.24, -0.86, 0.34], "Hf42": [-1.56, -0.46, 1.95], "O51": [0.36, -0.46, -2.6], "Hf46": [2.01, 0.59, 1.72], "O83": [1.53, 1.73, -1.43], "O121": [0.98, 2.3, 1.17], "O80": [-1.64, 1.22, -1.94], "O106": [-3.09, -0.89, 0.48], "O81": [-0.74, -2.91, -1.7], "O101": [1.49, -3.22, 0.2], "Hf33": [-3.39, 0.65, -0.92], "Hf38": [-2.54, -2.57, -0.71], "O79": [2.79, -1.12, -2.15], "O103": [3.67, 1.27, 0.23], "O107": [-0.91, 3.81, 0.48], "O197": [-2.11, 1.35, 3.2], "O199": [-1.1, -2.44, 3.09], "O225": [2.75, -0.9, 2.97], "O66": [-0.55, 3.5, -2.2], "O67": [1.63, -3.34, -2.34], "O132": [-3.15, -0.81, 3.3], "O233": [3.5, 1.62, 2.75]}}, "change of HSE06's formation energy in a cell of twice the area, eV": 0.03}, {"charge": "+1", "formation_energy_eV": {"HSE06": 2.21, "HISS": 1.92, "r²SCAN": 3.26}, "in_HSE06": {"net_spin_moment_mu_B": 1, "atoms": [{"atom": "Hf31", "bonds_angstrom": {"O51": 2.066, "O101": 2.089, "O81": 2.115, "O79": 2.121, "O67": 2.126, "O117": 2.139}, "iao_charge": 1.43, "iao_charge_in_the_clean_stack": 1.56}, {"atom": "Hf37", "bonds_angstrom": {"O83": 2.05, "O80": 2.096, "O107": 2.134, "O66": 2.163, "O118": 2.176, "O121": 2.185}, "iao_charge": 1.4, "iao_charge_in_the_clean_stack": 1.56}, {"atom": "Hf42", "bonds_angstrom": {"O243": 1.937, "O132": 2.106, "O118": 2.131, "O130": 2.132, "O106": 2.137, "O197": 2.238}, "iao_charge": 1.52, "iao_charge_in_the_clean_stack": 1.59}, {"atom": "Hf46", "bonds_angstrom": {"O243": 1.939, "O117": 2.008, "O121": 2.043, "O233": 2.099, "O225": 2.102, "O103": 2.407}, "iao_charge": 1.51, "iao_charge_in_the_clean_stack": 1.56}], "distances_across_the_defect_angstrom": {"Hf37–Hf46": 3.54, "Hf42–Hf46": 3.66, "Hf37–Hf42": 3.66, "Hf31–Hf46": 3.71, "Hf31–Hf37": 3.95, "Hf31–Hf42": 4.16}, "largest_move_of_a_host_atom_angstrom": {"within 5 Å": 0.31, "beyond": 0.08}, "hirshfeld_spins": {"Hf37": 0.27, "Hf31": 0.23, "Hf42": 0.1, "Hf46": 0.08}, "hyperfine_couplings_MHz": [{"atom": "Hf31", "isotope": "Hf-177", "isotropic": 146.5, "principal_values": [135.5, 137.5, 166.4]}, {"atom": "Hf37", "isotope": "Hf-177", "isotropic": 130.3, "principal_values": [119.5, 121.8, 149.5]}, {"atom": "O243", "isotope": "O-17", "isotropic": -7.9, "principal_values": [-18.5, -2.7, -2.6]}, {"atom": "O118", "isotope": "O-17", "isotropic": -9.8, "principal_values": [-16.4, -6.6, -6.5]}], "localised_orbitals": [{"eV": 3.07, "spin": "up", "filling": 1.0, "share_on_the_near_atoms": 0.9, "largest_shares": {"Hf37": 0.22, "Hf31": 0.19, "O243": 0.07, "Hf42": 0.05}}, {"eV": 5.01, "spin": "down", "filling": 0.0, "share_on_the_near_atoms": 0.85, "largest_shares": {"Hf37": 0.19, "Hf31": 0.17, "Hf42": 0.07, "Hf46": 0.06}}, {"eV": 5.85, "spin": "up", "filling": 0.0, "share_on_the_near_atoms": 0.41, "largest_shares": {"Hf37": 0.1, "Hf41": 0.09, "Hf31": 0.06, "Hf46": 0.05}}], "included_correction_for_periodic_images_eV": 0.02, "near_atoms_angstrom": {"Hf37": [-0.27, 2.07, -0.63], "Hf31": [1.03, -1.62, -1.16], "O243": [0.24, -0.15, 2.32], "Hf42": [-1.61, -0.33, 1.79], "O118": [-1.91, 1.46, 0.67], "O117": [2.35, -0.86, 0.35], "Hf46": [1.93, 0.56, 1.7], "O130": [-1.19, -2.24, 0.93], "O121": [0.95, 2.28, 1.17], "O51": [0.42, -0.42, -2.73], "O83": [1.57, 1.79, -1.49], "O80": [-1.66, 1.24, -1.96], "O106": [-3.12, -0.79, 0.35], "O81": [-0.72, -2.72, -1.63], "O101": [1.36, -3.12, 0.26], "Hf33": [-3.43, 0.71, -1.0], "Hf38": [-2.54, -2.54, -0.67], "O79": [2.81, -1.07, -2.16], "O103": [3.68, 1.29, 0.21], "O107": [-0.9, 3.79, 0.47], "O197": [-2.1, 1.34, 3.2], "O225": [2.73, -0.91, 2.96], "O66": [-0.55, 3.51, -2.22], "O67": [1.65, -3.29, -2.32], "O132": [-3.1, -0.85, 3.19], "O233": [3.45, 1.59, 2.72]}}, "change of HSE06's formation energy in a cell of twice the area, eV": 0.01}, {"charge": "0", "formation_energy_eV": {"HSE06": 6.37, "HISS": 6.79, "r²SCAN": 6.67}, "in_HSE06": {"net_spin_moment_mu_B": 0, "atoms": [{"atom": "Hf31", "bonds_angstrom": {"O51": 2.077, "O101": 2.106, "O81": 2.126, "O117": 2.138, "O79": 2.146, "O67": 2.254}, "iao_charge": 1.35, "iao_charge_in_the_clean_stack": 1.56}, {"atom": "Hf37", "bonds_angstrom": {"O83": 2.058, "O80": 2.115, "O121": 2.169, "O118": 2.178, "O107": 2.18, "O66": 2.274}, "iao_charge": 1.3, "iao_charge_in_the_clean_stack": 1.56}, {"atom": "Hf42", "bonds_angstrom": {"O243": 1.946, "O130": 2.129, "O118": 2.141, "O106": 2.166, "O132": 2.168, "O197": 2.264}, "iao_charge": 1.42, "iao_charge_in_the_clean_stack": 1.59}, {"atom": "Hf46", "bonds_angstrom": {"O243": 1.925, "O117": 2.009, "O121": 2.038, "O225": 2.135, "O233": 2.147, "O103": 2.569}, "iao_charge": 1.41, "iao_charge_in_the_clean_stack": 1.56}], "distances_across_the_defect_angstrom": {"Hf37–Hf46": 3.42, "Hf42–Hf46": 3.43, "Hf37–Hf42": 3.48, "Hf31–Hf46": 3.53, "Hf31–Hf37": 3.74, "Hf31–Hf42": 3.94}, "largest_move_of_a_host_atom_angstrom": {"within 5 Å": 0.1, "beyond": 0.02}, "localised_orbitals": [{"eV": 3.34, "spin": "both", "filling": 1.0, "share_on_the_near_atoms": 0.9, "largest_shares": {"Hf37": 0.21, "Hf31": 0.2, "Hf42": 0.11, "Hf46": 0.08}}, {"eV": 5.95, "spin": "both", "filling": 0.0, "share_on_the_near_atoms": 0.61, "largest_shares": {"Hf37": 0.11, "Hf31": 0.1, "Hf46": 0.08, "Hf42": 0.05}}], "included_correction_for_periodic_images_eV": 0.0, "near_atoms_angstrom": {"Hf37": [-0.26, 1.99, -0.59], "Hf31": [0.98, -1.51, -1.08], "Hf42": [-1.53, -0.3, 1.71], "Hf46": [1.8, 0.52, 1.7], "O243": [0.22, -0.2, 2.54], "O118": [-1.98, 1.51, 0.66], "O117": [2.41, -0.87, 0.38], "O121": [0.93, 2.29, 1.2], "O130": [-1.24, -2.28, 1.0], "O51": [0.42, -0.41, -2.75], "O83": [1.57, 1.82, -1.51], "O80": [-1.67, 1.24, -1.98], "O81": [-0.72, -2.68, -1.61], "O106": [-3.12, -0.79, 0.32], "O101": [1.34, -3.08, 0.28], "Hf38": [-2.53, -2.53, -0.66], "Hf33": [-3.44, 0.72, -1.0], "O79": [2.78, -1.04, -2.14], "O107": [-0.9, 3.79, 0.46], "O103": [3.71, 1.3, 0.16], "O197": [-2.09, 1.35, 3.16], "O225": [2.74, -0.93, 2.96], "O66": [-0.56, 3.52, -2.24], "O67": [1.64, -3.28, -2.31], "O132": [-3.07, -0.85, 3.13], "O233": [3.4, 1.58, 2.67]}}, "change of HSE06's formation energy in a cell of twice the area, eV": 0.0}, {"charge": "−1", "formation_energy_eV": {"HSE06": 11.82, "HISS": 13.03, "r²SCAN": 11.24}, "in_HSE06": {"net_spin_moment_mu_B": 1, "atoms": [{"atom": "Hf31", "bonds_angstrom": {"O51": 2.085, "O101": 2.134, "O81": 2.145, "O117": 2.181, "O79": 2.276, "O67": 2.423}, "iao_charge": 1.21, "iao_charge_in_the_clean_stack": 1.56}, {"atom": "Hf37", "bonds_angstrom": {"O83": 2.063, "O80": 2.139, "O121": 2.168, "O118": 2.177, "O107": 2.223, "O66": 2.35}, "iao_charge": 1.26, "iao_charge_in_the_clean_stack": 1.56}, {"atom": "Hf42", "bonds_angstrom": {"O243": 1.949, "O130": 2.12, "O118": 2.14, "O132": 2.183, "O106": 2.192, "O197": 2.286}, "iao_charge": 1.37, "iao_charge_in_the_clean_stack": 1.59}, {"atom": "Hf46", "bonds_angstrom": {"O243": 1.93, "O117": 2.011, "O121": 2.039, "O225": 2.153, "O233": 2.167, "O103": 2.541}, "iao_charge": 1.36, "iao_charge_in_the_clean_stack": 1.56}], "distances_across_the_defect_angstrom": {"Hf37–Hf46": 3.35, "Hf37–Hf42": 3.42, "Hf31–Hf46": 3.43, "Hf42–Hf46": 3.44, "Hf31–Hf37": 3.54, "Hf31–Hf42": 3.73}, "largest_move_of_a_host_atom_angstrom": {"within 5 Å": 0.23, "beyond": 0.09}, "hirshfeld_spins": {"Hf31": 0.26, "Hf46": 0.11, "Hf38": 0.1, "Hf37": 0.09}, "hyperfine_couplings_MHz": [{"atom": "Hf31", "isotope": "Hf-177", "isotropic": -30.6, "principal_values": [-40.9, -28.9, -22.0]}, {"atom": "Hf46", "isotope": "Hf-177", "isotropic": 28.3, "principal_values": [23.4, 26.8, 34.8]}, {"atom": "Hf37", "isotope": "Hf-177", "isotropic": -30.9, "principal_values": [-33.6, -29.8, -29.2]}, {"atom": "Hf38", "isotope": "Hf-177", "isotropic": -11.1, "principal_values": [-14.2, -13.4, -5.5]}], "localised_orbitals": [{"eV": 3.03, "spin": "up", "filling": 1.0, "share_on_the_near_atoms": 0.9, "largest_shares": {"Hf31": 0.22, "Hf37": 0.2, "Hf42": 0.11, "Hf46": 0.08}}, {"eV": 3.33, "spin": "down", "filling": 1.0, "share_on_the_near_atoms": 0.9, "largest_shares": {"Hf37": 0.23, "Hf31": 0.22, "Hf42": 0.11, "Hf46": 0.08}}, {"eV": 4.84, "spin": "up", "filling": 1.0, "share_on_the_near_atoms": 0.84, "largest_shares": {"Hf31": 0.23, "Hf37": 0.08, "Hf46": 0.08, "Hf38": 0.07}}, {"eV": 5.91, "spin": "down", "filling": 0.0, "share_on_the_near_atoms": 0.71, "largest_shares": {"Hf31": 0.12, "Hf37": 0.11, "Hf46": 0.08, "Hf42": 0.07}}], "included_correction_for_periodic_images_eV": 0.02, "near_atoms_angstrom": {"Hf31": [0.83, -1.43, -0.98], "Hf37": [-0.25, 1.92, -0.58], "Hf42": [-1.54, -0.31, 1.67], "Hf46": [1.79, 0.51, 1.67], "O243": [0.22, -0.23, 2.51], "O118": [-2.01, 1.5, 0.64], "O117": [2.43, -0.91, 0.4], "O121": [0.92, 2.29, 1.21], "O51": [0.39, -0.39, -2.73], "O130": [-1.27, -2.32, 1.03], "O83": [1.56, 1.88, -1.56], "O80": [-1.69, 1.26, -2.02], "O81": [-0.73, -2.77, -1.6], "O101": [1.32, -3.07, 0.3], "O106": [-3.27, -0.81, 0.42], "Hf38": [-2.53, -2.51, -0.65], "O79": [2.74, -1.02, -2.14], "Hf33": [-3.43, 0.69, -0.98], "O103": [3.67, 1.3, 0.15], "O107": [-0.91, 3.77, 0.46], "O197": [-2.09, 1.34, 3.15], "O225": [2.75, -0.92, 2.96], "O66": [-0.58, 3.53, -2.26], "O67": [1.64, -3.29, -2.3], "O132": [-3.06, -0.87, 3.14], "O233": [3.4, 1.58, 2.66]}}, "change of HSE06's formation energy in a cell of twice the area, eV": -0.01}, {"charge": "−2", "formation_energy_eV": {"HSE06": 17.11, "HISS": 19.15, "r²SCAN": 15.71}, "in_HSE06": {"net_spin_moment_mu_B": 0, "atoms": [{"atom": "Hf31", "bonds_angstrom": {"O81": 2.107, "O51": 2.109, "O101": 2.149, "O117": 2.243, "O130": 2.382, "O67": 2.766, "Hf37": 3.407}, "iao_charge": 1.09, "iao_charge_in_the_clean_stack": 1.56}, {"atom": "Hf37", "bonds_angstrom": {"O83": 2.065, "O80": 2.142, "O118": 2.17, "O121": 2.187, "O107": 2.221, "O66": 2.354, "Hf31": 3.407}, "iao_charge": 1.27, "iao_charge_in_the_clean_stack": 1.56}, {"atom": "Hf42", "bonds_angstrom": {"O243": 1.982, "O118": 2.125, "O130": 2.126, "O106": 2.233, "O132": 2.245, "O197": 2.317}, "iao_charge": 1.27, "iao_charge_in_the_clean_stack": 1.59}, {"atom": "Hf46", "bonds_angstrom": {"O243": 1.917, "O117": 2.02, "O121": 2.039, "O225": 2.145, "O233": 2.196, "O103": 2.619}, "iao_charge": 1.34, "iao_charge_in_the_clean_stack": 1.56}, {"atom": "O79", "bonds_angstrom": {"Hf40": 2.024, "Hf25": 2.083, "Hf26": 2.122}, "bond_angles_degrees": [108.7, 109.2, 130.1], "iao_charge": -0.76, "iao_charge_in_the_clean_stack": -0.77}], "distances_across_the_defect_angstrom": {"Hf31–Hf42": 3.28, "Hf37–Hf42": 3.31, "Hf42–Hf46": 3.33, "Hf37–Hf46": 3.34, "Hf31–Hf46": 3.35, "Hf31–Hf37": 3.41}, "new_bonds_angstrom": {"Hf31–O130": 2.38, "Hf49–O106": 2.37}, "broken_bonds_angstrom": {"Hf31–O79": 2.91}, "largest_move_of_a_host_atom_angstrom": {"within 5 Å": 0.62, "beyond": 0.14}, "localised_orbitals": [{"eV": 3.05, "spin": "both", "filling": 1.0, "share_on_the_near_atoms": 0.9, "largest_shares": {"Hf31": 0.24, "Hf37": 0.21, "Hf42": 0.14, "Hf46": 0.07}}, {"eV": 4.67, "spin": "both", "filling": 1.0, "share_on_the_near_atoms": 0.85, "largest_shares": {"Hf31": 0.21, "Hf38": 0.11, "Hf42": 0.08, "Hf46": 0.06}}, {"eV": 6.38, "spin": "both", "filling": 0.0, "share_on_the_near_atoms": 0.39, "largest_shares": {"Hf37": 0.13, "Hf31": 0.05, "Hf41": 0.05, "Hf38": 0.04}}], "included_correction_for_periodic_images_eV": 0.07, "near_atoms_angstrom": {"Hf31": [0.46, -1.41, -0.74], "Hf37": [-0.29, 1.91, -0.57], "Hf42": [-1.51, -0.26, 1.61], "Hf46": [1.73, 0.51, 1.69], "O117": [2.35, -0.87, 0.35], "O130": [-1.05, -2.21, 0.92], "O243": [0.19, -0.13, 2.63], "O118": [-2.06, 1.55, 0.64], "O51": [0.38, -0.42, -2.6], "O121": [0.93, 2.32, 1.2], "O83": [1.54, 1.84, -1.52], "O80": [-1.7, 1.28, -2.05], "O101": [1.34, -3.08, 0.3], "O81": [-0.8, -2.85, -1.62], "O106": [-3.39, -0.83, 0.54], "Hf33": [-3.39, 0.63, -0.94], "Hf38": [-2.56, -2.46, -0.65], "O79": [2.91, -1.03, -2.27], "O103": [3.68, 1.32, 0.14], "O107": [-0.91, 3.78, 0.46], "Hf26": [2.13, 0.67, -3.27], "O197": [-2.1, 1.38, 3.14], "O225": [2.74, -0.91, 2.94], "O66": [-0.59, 3.52, -2.26], "Hf40": [4.19, -0.43, -0.83], "O67": [1.65, -3.33, -2.33], "O132": [-3.03, -0.86, 3.15], "O233": [3.38, 1.59, 2.65], "Hf25": [3.07, -2.59, -3.64]}}, "change of HSE06's formation energy in a cell of twice the area, eV": -0.01}], "to_add_to_HSE06's_formation_energies_eV": {"with O from orthorhombic HfO₂ that is in equilibrium with the element Hf": -5.42}, "agreement_of_the_functionals": {"formation_energies_of_one_sign": "5 of 5"}, "run_times": ["r²SCAN relaxation in our DFT code (261 atoms): 95 s on 16 vCPUs (AMD EPYC).", "search of the defect's forms with the learned potential PET-MAD, 2 runs (260 atoms): 393 to 431 s each on 16 vCPUs (AMD EPYC).", "r²SCAN single point with a search for lower states in our DFT code (261 atoms): 261 s on 16 vCPUs (AMD EPYC).", "r²SCAN rough single points on the proposed forms in our DFT code, 2 runs (260 atoms): 332 to 471 s each on 16 vCPUs (AMD EPYC 9755, Intel Xeon).", "r²SCAN relaxation in our DFT code, 20 runs (260 to 261 atoms): 13 to 27 s each on one H100.", "relaxations with a learned potential, and not DFT, 10 runs (260 atoms): 5 to 17 s each on one shared H100.", "r²SCAN single point with a search for lower states in our DFT code, 5 runs (260 atoms): 18 to 28 s each on one H100.", "HSE06 relaxation in our DFT code (261 atoms): 481 s on 32 vCPUs (AMD EPYC).", "HSE06 single point with a search for lower states in our DFT code (261 atoms): 63 s on one H200.", "HSE06 relaxation in our DFT code, 11 runs (260 to 521 atoms): 18 to 134 s each on one H100.", "HSE06 single point with a search for lower states in our DFT code, 13 runs (260 atoms): 54 to 177 s each on one H100.", "HISS single point with a search for lower states in our DFT code, 5 runs (260 atoms): 72 to 88 s each on one H100.", "HISS single point with a search for lower states in our DFT code (261 atoms): 75 s on one H200.", "TASK single point with a search for lower states in our DFT code, 5 runs (260 atoms): 18 to 30 s each on one H100.", "TASK single point with a search for lower states in our DFT code (261 atoms): 414 s on 16 vCPUs (AMD EPYC).", "HSE06 relaxation in our DFT code (522 atoms): 42 s on one H200."]}